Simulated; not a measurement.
{"formula": "HfS2", "space_group": "P2_1/m", "property": "Bader charges", "method": {"name": "r²SCAN, with Bader's analysis of the density", "program": "our DFT code", "known_error": "In our tests on over 100 crystals, our DFT code's and VASP's mean charges of an element differed by 0.01 e in the median, and by about 0.3 e at most, in perchlorates, where our DFT code's match a calculation with all the electrons."}, "notes": ["Sites are numbered by element in the order of the structure's list, and are given only where an element's atoms differ by 0.05 e or more.", "A Bader charge is not an oxidation state: in a salt it's usually smaller, and in an alloy it also counts how the atoms share the space.", "Our own script averages the atoms' charges, and gives any maximum of the density on a bond between two like atoms of a non-metal or metalloid to those atoms.", "The values leave out spin–orbit coupling.", "The remaining notes are on the crystal's structure and ground state.", "The gap in r²SCAN is typically 20 to 30% too narrow, by our tests."], "values": {"mean_charges_e": {"Hf": 2.24, "S": -1.12}, "charges_of_unlike_sites_e": {"S1": -1.16, "S2": -1.08}, "mean_basin_volumes_Å3": {"Hf": 12.4, "S": 23.9}}, "structure": {"cell": {"a": 5.064, "b": 3.813, "c": 6.559, "beta": 107.84}, "sites": [["Hf", "2e", 0.1412, 0.25, 0.274], ["S", "2e", 0.7253, 0.25, 0.4321], ["S", "2e", 0.7335, 0.25, 0.9334]], "relaxed_in": "r²SCAN", "starting_structure": "a calculated one from the Alexandria database"}, "ground_state": {"method": "r²SCAN", "program": "our DFT code", "energy_above_hull_meV_per_atom": 80, "magnetic_order": "none"}, "notes_on_the_results": {"notes": ["The remaining notes are on the crystal's structure and ground state.", "The crystal lies 80 meV per atom above another structure of this formula, one from the Materials Project in space group P-3m1."]}, "run_times": {"this_property": ["Our DFT code, r²SCAN single point with Bader charges (6 atoms, 324 k-points): 10 s on 4 vCPUs (AMD EPYC)."]}}